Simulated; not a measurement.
{"formula": "Sc5Ga3", "space_group": "C2/m", "property": "barrier to an atom's migration", "of": {"atom": "Sc", "mechanism": "interstitial", "path": "the easiest"}, "method": {"name": "a search for hops in the learned potential PET-OMat, which gave no path to be calculated in r²SCAN", "program": "UPET 0.3.1 and ASE 3.30", "known_error": "For self-interstitials in our tests, plain r²SCAN was within 0.06 eV of the measured barrier in four pure metals, and 0.8 eV above it in platinum."}, "notes": ["Within one search, any second potential only recalculates the energies, with no atom moved, and its figures aren't given here."], "caution": "The crystal's structure or ground state is in some doubt; see the notes after the results.", "structure": {"cell": {"a": 8.053, "b": 13.935, "c": 5.958, "beta": 91.52}, "sites": [["Sc", "4g", 0, 0.1499, 0], ["Sc", "4h", 0, 0.1825, 0.5], ["Sc", "4i", 0.2667, 0, 0.2634], ["Sc", "8j", 0.1236, 0.3798, 0.2415], ["Ga", "4i", 0.0943, 0, 0.6961], ["Ga", "8j", 0.2, 0.2989, 0.783]], "relaxed_in": "r²SCAN", "starting_structure": "a calculated one from the Materials Project"}, "values": {"barrier_eV": null}, "ground_state": {"method": "r²SCAN", "program": "dft", "energy_above_hull_meV_per_atom": 9, "magnetic_order": "ferromagnetic", "kind_of_order_is_decided_in_this_method": false}, "notes_on_the_results": {"notes": ["No barrier is given, since in the learned potential PET-OMat the atoms round the interstitial rearrange too far for it to be followed from site to site, which can be a sign that the crystal itself is unstable. That rests on structures that the potential relaxed and DFT didn't.", "The remaining notes are on the crystal's structure and ground state.", "The magnetic order is undecided, since a rougher run with opposed spins, which are slight within the atomic spheres, ended near or below parallel spins and wasn't followed up. DFT often gives a metal weak moments that the real one lacks, so this one's may not be real."]}, "run_times": {"this_property": ["The learned potential PET-OMat, relaxations and nudged elastic bands for an interstitial's hops, unfinished (49 atoms): 75 s on 16 vCPUs (AMD EPYC)."]}}